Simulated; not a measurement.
{"formula": "C16H15ClN2O6", "space_group": "P-1", "property": "spin–orbit splittings at the band edges", "method": {"name": "r²SCAN with spin–orbit coupling", "program": "dft", "known_error": "In our tests on 11 semiconductors with no atom heavier than tellurium, r²SCAN's split-off energies were typically 5% under the measured ones (in Carrier and Wei, arXiv:cond-mat/0403409), while its gaps are usually too narrow, and its spin splittings have had only one test against measurement (Sakano et al., arXiv:1205.3005)."}, "notes": ["The bands, and so the gap, were made self-consistent with spin–orbit coupling, with no atom moved.", "The crystal has an inversion, which with time reversal keeps every level twofold, so no band's spins are split.", "Coordinates of k are in the reciprocal axes of the conventional cell."], "caution": "The crystal's structure or ground state is in some doubt; see the notes after the results.", "values": {"r²SCAN_gap_without_the_coupling_eV": 1.62, "r²SCAN_gap_with_the_coupling_eV": 1.62, "valence_top_at": "zone-boundary point k = (0.5, 0, 0)", "conduction_bottom_at": "zone-boundary point k = (0, 0.5, 0)", "valence_spin_splitting_meV": 0, "valence_spin_splitting_coefficient_α_eV_Å": 0, "conduction_spin_splitting_meV": 0, "conduction_spin_splitting_coefficient_α_eV_Å": 0}, "structure": {"cell": {"a": 7.545, "b": 8.132, "c": 13.084, "alpha": 74.67, "beta": 79.18, "gamma": 85.72}, "sites": [["C", "2i", 0.01, 0.2034, 0.3925], ["C", "2i", 0.0376, 0.7059, 0.4415], ["C", "2i", 0.0979, 0.7174, 0.5348], ["C", "2i", 0.0956, 0.8913, 0.8626], ["C", "2i", 0.1345, 0.2267, 0.5746], ["C", "2i", 0.1442, 0.6237, 0.3583], ["C", "2i", 0.1778, 0.1374, 0.4134], ["C", "2i", 0.1915, 0.8726, 0.9561], ["C", "2i", 0.239, 0.3727, 0.9538], ["C", "2i", 0.2439, 0.1488, 0.5031], ["C", "2i", 0.2757, 0.3257, 0.8577], ["C", "2i", 0.3078, 0.3972, 0.1254], ["C", "2i", 0.3583, 0.3333, 0.0274], ["C", "2i", 0.4349, 0.2347, 0.8336], ["C", "2i", 0.4439, 0.8072, 0.0953], ["C", "2i", 0.4798, 0.7575, 0.999], ["H", "2i", 0.0327, 0.0398, 0.1251], ["H", "2i", 0.0364, 0.8071, 0.6787], ["H", "2i", 0.0675, 0.7664, 0.8536], ["H", "2i", 0.1214, 0.5721, 0.2221], ["H", "2i", 0.1182, 0.7922, 0.0306], ["H", "2i", 0.1163, 0.444, 0.9734], ["H", "2i", 0.1774, 0.9631, 0.7883], ["H", "2i", 0.1817, 0.2373, 0.6455], ["H", "2i", 0.1815, 0.3599, 0.802], ["H", "2i", 0.2141, 0.9968, 0.9683], ["H", "2i", 0.3213, 0.8779, 0.1159], ["H", "2i", 0.3759, 0.0971, 0.5169], ["H", "2i", 0.3882, 0.4329, 0.2572], ["H", "2i", 0.4666, 0.195, 0.7593], ["H", "2i", 0.4571, 0.6793, 0.8208], ["O", "2i", 0.0652, 0.647, 0.2741], ["O", "2i", 0.1581, 0.4743, 0.1406], ["O", "2i", 0.2215, 0.0227, 0.2665], ["O", "2i", 0.2856, 0.5426, 0.3688], ["O", "2i", 0.3636, 0.7917, 0.9287], ["O", "2i", 0.442, 0.0025, 0.3542], ["N", "2i", 0.2885, 0.0482, 0.339], ["N", "2i", 0.4195, 0.3743, 0.1958], ["Cl", "2i", 0.3063, 0.6394, 0.5652]], "relaxed_in": "r²SCAN+rVV10", "starting_structure": "a measured one from the Crystallography Open Database"}, "ground_state": {"method": "r²SCAN+rVV10", "program": "dft", "energy_above_hull_meV_per_atom": 310, "magnetic_order": "none"}, "notes_on_the_results": {"notes": ["Without the coupling, neither edge is a threefold level that lies clear of the other bands, so no split-off energy is given.", "The remaining notes are on the crystal's structure and ground state.", "Its volume ends 6% smaller than in the measured structure from which it began. The calculation leaves out thermal and zero-point expansion.", "In our tests on crystals of molecules, so narrow a gap in r²SCAN+rVV10 was typically 25 to 40% narrower than HSE06's, which may itself be too narrow."]}, "run_times": {"this_property": ["r²SCAN single point, 2 runs (80 atoms): 6 s (18 k-points) and 13 s (60 k-points) on 16 vCPUs (AMD EPYC).", "r²SCAN single point with band energies, 3 runs (80 atoms, 18 k-points): from 9 s (bands at 15 k-points) to 23 s (bands at 73 k-points) on 16 vCPUs (AMD EPYC), summing to 53 s.", "r²SCAN+SOC single point with band energies (80 atoms, 18 k-points, with a search for the band edges over many further k-points): 26 s on 16 vCPUs (AMD EPYC).", "Together these used 26 vCPU-minutes."]}}